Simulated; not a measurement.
{"formula": "Ba2LaPuO6", "space_group": "P2_1/c", "property": "electric field gradients and quadrupole couplings", "method": {"name": "r²SCAN+U (U = 1 eV on Pu)", "program": "dft", "known_error": "In our tests on 74 crystals, none a known magnet or with a U, 83 quadrupole couplings lay typically 10% from the measured ones, but small ones can be far off, and in four salts with nearly degenerate d orbitals Fe's Mössbauer splittings were mostly 1.6 to 3 times too large."}, "notes": ["The gradients are for atoms at rest. Vzz is the tensor's principal value of largest size. A coupling is the size of eQVzz/h, for the isotope's tabulated quadrupole moment Q (Stone, IAEA, INDC(NDS)-0833, 2021). A site's number counts its element's sites in the structure's order.", "Spin–orbit coupling is left out, which can move the gradients at and beside Pu. In our tests it moved some heavy elements' by next to nothing, and Bi's in Bi₂Se₃ by over half.", "The gradients are those of the magnetic state, whose order, uneven filling of the orbitals or slight distortion can give a site a gradient or an asymmetry that the structure's symmetry forbids. Where it makes a site's atoms differ, the largest is given. An NQR line leaves out the hyperfine field of that order, which would split it.", "The remaining notes are on the crystal's structure and ground state.", "r²SCAN+U can choose the wrong magnetic order, or give one to a crystal that really has none."], "caution": "Some of these results are doubtful; see the notes after them.", "values": {"sites": {"Ba": {"Vzz_1e21_V_per_m2": -8.32, "asymmetry": 0.07, "isotope": "137Ba", "quadrupole_coupling_size_MHz": 47.5, "highest_NQR_line_MHz": 23.8}, "La": {"Vzz_1e21_V_per_m2": 3.26, "asymmetry": 0.8, "Vzz_axis": "at 60° to its shortest bond (to O)", "isotope": "139La", "quadrupole_coupling_size_MHz": 16.2, "highest_NQR_line_MHz": 3.24}, "Pu": {"Vzz_1e21_V_per_m2": null}, "O1": {"Vzz_1e21_V_per_m2": 1.57, "asymmetry": 0.81, "isotope": "17O", "quadrupole_coupling_size_MHz": 0.971, "highest_NQR_line_MHz": 0.265}, "O2": {"Vzz_1e21_V_per_m2": -1.4, "asymmetry": 0.91, "isotope": "17O", "quadrupole_coupling_size_MHz": 0.866, "highest_NQR_line_MHz": 0.232}, "O3": {"Vzz_1e21_V_per_m2": -1.46, "asymmetry": 0.85, "isotope": "17O", "quadrupole_coupling_size_MHz": 0.906, "highest_NQR_line_MHz": 0.246}}}, "structure": {"cell": {"a": 6.273, "b": 6.278, "c": 10.819, "beta": 125.14}, "sites": [["Ba", "4e", 0.2584, 0.0263, 0.7502], ["La", "2a", 0, 0, 0], ["Pu", "2d", 0.5, 0, 0.5], ["O", "4e", 0.1811, 0.0218, 0.2651], ["O", "4e", 0.2778, 0.7055, 0.0439], ["O", "4e", 0.3442, 0.231, 0.0473]], "relaxed_in": "r²SCAN+U (U = 1 eV on Pu)", "starting_structure": "a calculated one from the Alexandria database"}, "ground_state": {"method": "r²SCAN+U", "program": "dft", "energy_above_hull_meV_per_atom": 0, "magnetic_order": "antiferromagnetic"}, "notes_on_the_results": {"notes": ["In 10²¹ V/m², Vzz comes out as +7.07 (asymmetry 0.79) at Pu. That isn't given as a value, since the f shell may be partly filled, and this calculation can't be relied on for which of its orbitals are filled.", "Where the asymmetry is near 1, Vzz's sign and axis say little.", "The remaining notes are on the crystal's structure and ground state.", "The ground state's moments on plutonium are the spins alone, without the orbital moments that spin–orbit coupling brings. The real moments on plutonium, and their order, may be quite different, or they may vanish.", "The electrons with a U may settle in several states, and this is the lowest that a search found in this cell."]}, "run_times": {"this_property": ["r²SCAN+U single point with electric field gradients (40 atoms, 54 k-points, spin-polarised): 4.5 min on 16 vCPUs (Intel Xeon)."]}}